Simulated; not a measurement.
{"formula": "Rh3Zn3Ga", "space_group": "Cmmm", "property": "electric field gradients and quadrupole couplings", "method": {"name": "r²SCAN", "program": "dft", "known_error": "In our tests on 74 crystals, 83 quadrupole couplings of various elements lay typically 10% from the measured ones, and within 25% four times in five, though small ones can be far off."}, "notes": ["The gradients are for atoms at rest. Vzz is the tensor's principal value of largest size. A coupling is the size of eQVzz/h, for the isotope's tabulated quadrupole moment Q (Stone, IAEA, INDC(NDS)-0833, 2021). A site's number counts its element's sites in the structure's order."], "caution": "Some of these results are doubtful; see the notes after them.", "values": {"sites": {"Rh1": {"Vzz_1e21_V_per_m2": -1.65, "asymmetry": 0.54}, "Rh2": {"Vzz_1e21_V_per_m2": 4.99, "asymmetry": 0.55}, "Zn1": {"Vzz_1e21_V_per_m2": 4.66, "asymmetry": 0.96, "isotope": "67Zn", "quadrupole_coupling_size_MHz": 13.7, "highest_NQR_line_MHz": 3.66}, "Zn2": {"Vzz_1e21_V_per_m2": 5.44, "asymmetry": 0.73, "isotope": "67Zn", "quadrupole_coupling_size_MHz": 16.0, "highest_NQR_line_MHz": 4.43}, "Zn3": {"Vzz_1e21_V_per_m2": -5.41, "asymmetry": 0.82, "isotope": "67Zn", "quadrupole_coupling_size_MHz": 15.9, "highest_NQR_line_MHz": 4.34}, "Ga": {"Vzz_1e21_V_per_m2": 6.44, "asymmetry": 0.78, "Vzz_axis": "along b", "isotope": "69Ga", "quadrupole_coupling_size_MHz": 26.6, "highest_NQR_line_MHz": 14.6}}}, "structure": {"cell": {"a": 8.284, "b": 8.43, "c": 5.846}, "sites": [["Rh", "4k", 0, 0, 0.2474], ["Rh", "8m", 0.25, 0.25, 0.2523], ["Zn", "4g", 0.2616, 0, 0], ["Zn", "4h", 0.2638, 0, 0.5], ["Zn", "4i", 0, 0.2616, 0], ["Ga", "4j", 0, 0.2452, 0.5]], "relaxed_in": "r²SCAN", "starting_structure": "a calculated one from the Alexandria database"}, "ground_state": {"method": "r²SCAN", "program": "dft", "energy_above_hull_meV_per_atom": 64, "magnetic_order": "none"}, "notes_on_the_results": {"notes": ["By Löwdin's projections, Ga's p orbital along the axis of Vzz holds 0.78 electrons, and the two across it 0.87 each on average. These counts move charge from anions to cations, so they compare only between sites with like neighbours, and to about 0.03 electron. In our tests an imbalance of under 0.2 electron followed the gradient poorly.", "At Rh1, Rh2, Zn1, Zn2 and Zn3, a coarser mesh of k-points may change the gradient by up to a quarter, or by 0.04 × 10²¹ V/m² where it is small.", "Where the asymmetry is near 1, Vzz's sign and axis say little."]}, "run_times": {"this_property": ["r²SCAN single point with electric field gradients, 2 runs (14 atoms): 13 s (896 k-points) and 22 s (420 k-points) on 16 vCPUs.", "r²SCAN single point (14 atoms, 420 k-points): 32 s on 16 vCPUs (Intel Xeon).", "Together these used 18 vCPU-minutes."]}}